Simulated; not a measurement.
{"formula": "CsK2Bi2Br9", "space_group": "P321", "property": "refractive index and optical absorption", "method": {"name": "r²SCAN with spin–orbit coupling, by independent particles, with the shift that would give HSE06's gap without the coupling, and without excitons, local fields or phonons", "program": "dft", "known_error": "In our tests it missed 15 measured gaps of compounds of Tl, Pb or Bi by 0.4 eV on average, mostly too low, and eight refractive indices were 4% too high."}, "notes": ["Each transition is smeared by 0.1 eV, which limits how well an onset is placed.", "The remaining notes are on the crystal's structure and ground state.", "Without spin–orbit coupling, the gap in r²SCAN+rVV10 of a compound of Pb, Bi or Po can be far wider than the real one, as it is in PbTe and Bi₂Te₃.", "With spin–orbit coupling a gap in r²SCAN+rVV10 is usually too narrow, so it needn't be nearer the real one than the gap without."], "caution": "The crystal's structure or ground state is in some doubt; see the notes after the results.", "structure": {"cell": {"a": 7.822, "c": 9.803}, "sites": [["Cs", "1a", 0, 0, 0], ["K", "2d", "1/3", "2/3", 0.3685], ["Bi", "2d", "1/3", "2/3", 0.8087], ["Br", "3e", 0.4787, 0, 0], ["Br", "6g", 0.1458, 0.8166, 0.6561]], "relaxed_in": "r²SCAN+rVV10", "starting_structure": "a calculated one, made by putting other elements into a structure from the Materials Project or the Crystallography Open Database and relaxing it with the learned potential PET-OMat"}, "values": {"refractive_index_at_long_wavelengths": 2.12, "electronic_permittivity": 4.47, "refractive_index_at_589_nm": 2.39, "refractive_index_at_589_nm_by_polarisation": {"across c": 2.37, "along c": 2.42}, "birefringence_at_long_wavelengths": 0.026, "birefringence_at_589_nm": 0.052, "abbe_number": null, "onset_of_direct_absorption_at_1_per_μm_eV": 2.35, "onset_above_band_gap_eV": 0.19, "onset_of_direct_absorption_at_10_per_μm_eV": 2.59, "direct_absorption_at_589_nm_per_μm": 0, "efficiency_of_an_ideal_solar_cell_0.5_μm_thick_by_direct_absorption_percent": 13.8}, "ground_state": {"method": "r²SCAN+rVV10", "program": "dft", "energy_above_hull_meV_per_atom": 48, "magnetic_order": "none"}, "notes_on_the_results": {"notes": ["Every transition is moved up by 0.34 eV, which without the coupling would make the least direct gap 3.14 eV, as in HSE06. The coupling narrows r²SCAN's least direct gap by 0.78 eV, to 2.01 eV, which the shift makes 2.35 eV. It narrows r²SCAN's band gap by 0.97 eV, and the same change turns the 3.13 eV in HSE06 into 2.16 eV.", "All polarisations reach 1 per μm together, at 2.35 eV.", "Up to 9 eV, the mean ε₂, smoothed by 0.1 eV, has peaks of 3.1 at 3.1 eV, 4.6 at 4.2 eV and 3.9 at 8.6 eV.", "The mean index rises by 0.3732 from 656 to 486 nm, for an Abbe number of 3.7, which doesn't count, since the crystal absorbs at or near those wavelengths.", "Sunlight (AM1.5G) offers 11.3 mA/cm² above the band gap of 2.16 eV, of which a film 500 nm thick on a mirror, with no reflection at its front, absorbs 8.1 by direct transitions. With only the radiative loss of a perfect absorber with that gap, a film's efficiency would be 13.8%.", "Without the coupling, by the same functional and shift, absorption would reach 1 per μm at 3.19 eV, which is 0.06 eV above its band gap of 3.13 eV; the spread between polarisations would be 0.21 eV; the index at 589 nm would be 2.18; the Abbe number would be 9.5; a film's efficiency would be 2.8%.", "The remaining notes are on the crystal's structure and ground state.", "The crystal's relaxation moved far from the starting structure."]}, "run_times": {"this_property": ["r²SCAN single point, 2 runs (14 atoms): 14 s (18 k-points) and 29 s (100 k-points) on 4 vCPUs (Intel Xeon).", "r²SCAN single point with band energies (14 atoms, 18 k-points, bands at 44 k-points): 16 s on 16 vCPUs (Intel Xeon).", "r²SCAN single point with band energies, 2 runs (14 atoms, 18 k-points): 13 s (bands at 12 k-points) and 27 s (bands at 16 k-points) on 4 vCPUs.", "HSE06 single point with band energies (14 atoms, 18 k-points, bands at 4 k-points): 54 s on 16 vCPUs (Intel Xeon).", "r²SCAN+SOC single point with band energies (14 atoms, 18 k-points, with a search for the band edges over many further k-points): 25 s on 16 vCPUs (Intel Xeon).", "r²SCAN+SOC single point with independent-particle optics (14 atoms, 4×4×4 k-mesh, 12×12×12 k-mesh for the optics, 296 bands): 21 min on 16 vCPUs (Intel Xeon).", "r²SCAN single point with independent-particle optics (14 atoms, 4×4×4 k-mesh, 12×12×12 k-mesh for the optics, 148 bands): 88 s on 16 vCPUs (AMD EPYC).", "r²SCAN single point with independent-particle optics (14 atoms, 36 k-points, 148 bands, k·p interpolation between the k-points): 55 s on 4 vCPUs (Intel Xeon).", "Together these used 6.7 vCPU-hours."]}}